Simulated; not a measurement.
{"formula": "Pb7Bi4Se13", "space_group": "C2/m", "property": "an insulator's quasiparticle gap, as photoemission measures it", "method": {"name": "G₀W₀, starting from the crystal as relaxed in r²SCAN+rVV10", "program": "dft", "settings": {"start": "HSE06"}, "as_run": ["G₀W₀ from HSE06, by the DFT code, on the structure that r²SCAN+rVV10 relaxed in the DFT code, with the screening's full dependence on frequency and without spin–orbit coupling or phonons."], "by_quantity": ["band gap, least direct gap: G₀W₀ from HSE06"], "in_general": "One step of many-body perturbation theory corrects a starting functional's band edges for screened exchange and correlation. Excitons, phonons and spin–orbit coupling, which usually lower absorption edges, are left out. Started from r²SCAN it averaged 0.1 eV above 24 simple solids' measured gaps, and started from HSE06 0.3, scattering by 0.2. From r²SCAN, shallow filled d levels left gaps too narrow, by 1.4 eV in CuCl and 0.5 in ZnO, probably partly because our basis is incomplete. The DFT code calculates the quasiparticle levels. Our own scripts extrapolate them in plane waves and k-points, interpolate the corrections onto the crystal's denser bands, and for heavy atoms may estimate spin–orbit coupling from its effect in r²SCAN.", "caveats": ["The real crystal has Pb and Bi partly mixed. This is an ordered model of it."]}, "notes": ["G₀W₀ from HSE06, by the DFT code, on the structure that r²SCAN+rVV10 relaxed in the DFT code, with the screening's full dependence on frequency and without spin–orbit coupling or phonons."], "caution": "Some of these results are doubtful; see the notes after them.", "values": {"band_gap_by_G₀W₀_from_HSE06_in_eV": 1.01, "least_direct_gap_by_G₀W₀_from_HSE06_in_eV": 1.01, "excess_of_the_least_direct_gap_over_the_band_gap_by_G₀W₀_from_HSE06_in_eV": 0}, "structure": {"cell": {"a": 14.072, "b": 4.229, "c": 23.654, "beta": 96.79}, "sites": [["Pb", "2a", 0, 0, 0], ["Pb", "4i", 0.1472, 0, 0.5414], ["Pb", "4i", 0.2611, 0, 0.2844], ["Pb", "4i", 0.4799, 0, 0.163], ["Bi", "4i", 0.2571, 0, 0.9138], ["Bi", "4i", 0.4407, 0, 0.6234], ["Se", "2d", 0, 0.5, 0.5], ["Se", "4i", 0.0784, 0, 0.6518], ["Se", "4i", 0.1207, 0, 0.1178], ["Se", "4i", 0.1514, 0, 0.8071], ["Se", "4i", 0.2082, 0, 0.408], ["Se", "4i", 0.3672, 0, 0.0402], ["Se", "4i", 0.3834, 0, 0.7314]], "relaxed_in": "r²SCAN+rVV10", "starting_structure": "a calculated one from the Materials Project"}, "notes_on_the_results": {"notes": ["Band gap by G₀W₀: 1.01 eV, direct, at the zone-boundary point k = (1, 0, −0.5). Here k is in the reciprocal axes of the conventional cell.", "In HSE06, G₀W₀'s two edge states lie 0.93 eV apart. With bare exact exchange in place of HSE06's exchange and correlation they would lie 5.0 eV apart, so screening takes back 4.0 eV. The quasiparticles' weights Z are 0.78 at the top and 0.80 at the bottom.", "Convergence: 12 k-points, with the screening and the empty bands cut off at 100 eV, give an unconverged 0.94 eV. Extrapolating the mesh, from 5 and 12 points, changes that by −0.10 eV. Extrapolating the basis, by runs with harder PAW files and cutoffs of up to 260 eV on a coarser mesh, from r²SCAN, and by a remainder that is fitted to higher cutoffs in small cells, changes it by +0.17 eV. An edge lies between the mesh's points, where the correction is interpolated. The numerical error is about ±0.10 eV, mostly from the k-mesh.", "Spin–orbit coupling narrows r²SCAN's gap by 0.58 eV."], "on_the_method": {"caveats": ["An edge lies between the mesh's points, where the correction is interpolated. The numerical error is about ±0.10 eV, mostly from the k-mesh."], "uncertainty_of_the_calculation": {"band gap": "0.1 eV"}}}, "run_times": {"this_calculation": ["G₀W₀@HSE06 quasiparticle energies with their ground state (24 atoms, 5 k-points, 1,770 bands, 100 eV screening cutoff): 2.0 min on 16 vCPUs (AMD EPYC).", "G₀W₀@HSE06 quasiparticle energies with their ground state (24 atoms, 12 k-points, 1,770 bands, 100 eV screening cutoff): 1.9 min on 60 vCPUs (AMD EPYC).", "G₀W₀@r²SCAN quasiparticle energies with their ground state, 2 runs (24 atoms, 3 k-points): 24 s (1,770 bands, 100 eV screening cutoff) and 44 s (1,934 bands, 105 eV screening cutoff) on 16 vCPUs.", "G₀W₀@r²SCAN quasiparticle energies with their ground state, 2 runs (24 atoms, 3 k-points): 67 s (3,591 bands, 165 eV screening cutoff) and 5.7 min (6,880 bands, 260 eV screening cutoff) on 60 vCPUs (AMD EPYC).", "r²SCAN+rVV10 single point with band energies (24 atoms, 40 k-points, bands at 3 k-points): 14 s on 16 vCPUs (Intel Xeon).", "r²SCAN single point (24 atoms, 20 k-points): 25 s on 4 vCPUs (AMD EPYC).", "r²SCAN single point (24 atoms, 80 k-points): 26 s on 16 vCPUs (AMD EPYC).", "r²SCAN single point with band energies, 4 runs (24 atoms, 40 k-points): from 14 s (bands at 11 k-points) to 45 s (bands at 98 k-points) on 16 vCPUs, summing to 92 s.", "r²SCAN+SOC single point with band energies, 2 runs (24 atoms, 40 k-points): 60 s (with a search for the band edges over many further k-points) and 63 s (bands at 9 k-points) on 16 vCPUs.", "Together these used 11 vCPU-hours."]}}